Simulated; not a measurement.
{"formula": "LaAgZn3", "space_group": "P6_3/mmc", "property": "relaxed structure and formation energy", "method": {"name": "r²SCAN", "program": "dft", "known_error": "On alloys and other crystals with few anions or none in our tests, it missed measured formation enthalpies by 0.05 eV per atom and volumes by 1.5% on average. Its competing phases and elements may have used any of our builds. Put on one zero, their energies agreed within 0.13 meV per atom in nine of ten, but about one magnetic run in fifty ended in another state."}, "notes": ["A learned potential took the relaxation's first steps, and DFT finished it. No distortion of lower symmetry was looked for, except any that an order of spins or orbitals brings, so the crystal may be unstable against one.", "The hull is built from a list of measured and predicted phases of these elements, in the same method. Most of those were relaxed by a learned potential and then loosely by DFT, which in a few left the potential's cell as it was.", "In our tests the cohesive energies of 22 transition metals missed by 0.4 eV per atom on average, and a compound carries its elements' errors in proportion.", "The states at the Fermi level are averaged over about 0.1 eV.", "The formation energy is relative to double hcp La, fcc Ag and hcp Zn.", "Our list of phases has no other structure of this formula, so none was compared."], "structure": {"cell": {"a": 6.439, "c": 5.639}, "sites": [["La", "2c", "1/3", "2/3", 0.25], ["Ag", "2a", 0, 0, 0], ["Zn", "6h", 0.8019, 0.6038, 0.25]], "relaxed_in": "r²SCAN", "before_relaxation": {"source": "a calculated one from the Alexandria database", "space_group": "P6_3/mmc", "cell": {"a": 6.51, "c": 5.666}, "sites": [["La", "2c", "1/3", "2/3", 0.25], ["Ag", "2a", 0, 0, 0], ["Zn", "6h", 0.8017, 0.6034, 0.25]]}}, "values": {"formation_energy_eV_per_atom": -0.246, "energy_above_hull_meV_per_atom": 93, "cohesive_energy_eV_per_atom": 2.49, "band_gap_eV": 0.0, "states_at_fermi_level_per_eV_per_atom": 0.54, "unenhanced_sommerfeld_coefficient_mJ_per_K2_per_mol_of_atoms": 1.28, "density_g_per_cm3": 7.26, "volume_Å3_per_atom": 20.25, "magnetic_order": "none", "dimensions_of_bonding": 3, "is_polar": false, "nearest_neighbours_Å": {"Zn–Zn": 2.61, "Ag–Zn": 2.62, "La–Zn": 3.2}, "neighbours": {"La": "12 Zn (6 at 3.20 and 6 at 3.24 Å) [distorted anticuboctahedron]", "Ag": "6 Zn at 2.62 Å and 2 Ag at 2.82 Å", "Zn": "2 Zn at 2.61 Å, 2 Ag at 2.62 Å and 4 La (2 at 3.20 and 2 at 3.24 Å)"}, "shortest_distances_of_other_pairs_Å": {"La–Ag": 3.98}, "lowest_mixture_of_other_formulas": [{"formula": "LaZn4", "space_group": "Cmcm", "share_of_atoms": 0.71, "formation_energy_eV_per_atom": -0.372, "structure_is_from": "the Materials Project"}, {"formula": "La14Ag51", "space_group": "P-6", "share_of_atoms": 0.249, "formation_energy_eV_per_atom": -0.253, "structure_is_from": "the Materials Project"}, {"formula": "La2Ag2Zn15", "space_group": "R-3m", "share_of_atoms": 0.041, "formation_energy_eV_per_atom": -0.282, "structure_is_from": "Alexandria"}], "energy_above_that_mixture_meV_per_atom": 93}, "notes_on_the_results": {"notes": ["No lower state came from starting with parallel or opposed spins."]}, "run_times": {"relaxation_and_ground_state": ["The learned potential PET-MAD, first guess at the structure, which DFT may not use (10 atoms): 12 s on 4 vCPUs (Intel Xeon).", "r²SCAN single point, 8 runs (10 atoms): from 10 s (288 k-points, light settings) to 24 s (252 k-points, spin-polarised, light settings) on 4 vCPUs (Intel Xeon), summing to 2.4 min.", "r²SCAN single point, 3 runs (20 atoms, spin-polarised, light settings): from 18 s (144 k-points) to 41 s (126 k-points) on 16 vCPUs (Intel Xeon), summing to 91 s.", "r²SCAN relaxation, 2 runs (10 atoms): 9 s (252 k-points, 6 steps) and 13 s (576 k-points, 4 steps) on 16 vCPUs (Intel Xeon).", "r²SCAN single point with band energies (10 atoms, 252 k-points, bands at 106 k-points): 12 s on 16 vCPUs (Intel Xeon).", "Together these used 44 vCPU-minutes."]}}